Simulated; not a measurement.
{"formula": "La2Zn4GeSi3", "space_group": "P-4m2", "property": "optical response and colour of a metal", "method": {"name": "r²SCAN", "program": "dft", "known_error": "In our tests on 21 metals, its reflectance near 633 nm missed the measured one by 4 percentage points in the median, but by 19 to 28 in copper, TiN and AuAl₂, and in an earlier test by 38 in VN."}, "notes": ["The spectrum is that of independent particles, without local fields or spin–orbit coupling. The free electrons' damping isn't calculated, but taken as 0.1 eV. The transitions between bands are smeared by 0.1 eV, and their lifetimes, which would smooth peaks and dips, are left out.", "A reflectance is a flat surface's at normal incidence, and the colour is that of its mirror reflection in daylight. They and ε are means over polarisations. The film is free-standing and has that mean ε, and the sunlight is AM1.5G. The sphere is far smaller than the wavelength, and a value for a range is a mean over photon energy.", "r²SCAN misplaces the f levels of La, so the transitions from or to them are unreliable.", "The lowest plasmon is taken as the first energy at which ε₁ rises through zero with an ε₂ under 2, or under 5 if that zero is sharp. The strongest peak of energy loss can lie far higher. Over 8 eV ε₁ often grazes zero, so the plasmon can be many eV wide, and another zero could have counted. Its energy hasn't been tested against measurement."], "values": {"unscreened_plasma_energy_of_free_electrons_eV": 4.67, "least_unscreened_plasma_energy_over_polarisations_eV": 1.84, "polarisation_of_plasmon_and_onset": "across c", "lowest_plasmon_eV": 14.25, "interband_onset_eV": null, "reflectance_percent": {"450 nm": 58, "550 nm": 58, "633 nm": 59, "650 nm": 59}, "permittivity_at_633_nm": {"ε1": 0.49, "ε2": 28}, "interband_ε2": {"0.5 eV": 42, "0.75 eV": 41, "1 eV": 35, "1.25 eV": 26, "1.5 eV": 29, "2 eV": 27, "3 eV": 19, "5 eV": 7.2}, "colour_CIELAB": {"L*": 81, "a*": 1, "b*": 0, "C*": 1}, "sunlight_absorbed_by_an_opaque_piece_percent": 39, "daylight_through_a_10_nm_film_percent": 17, "width_of_hyperbolic_range_eV": 0.08, "absorption_of_a_small_sphere_in_water_um2_per_um3": {"400 to 700 nm": 12, "700 to 1350 nm": 4.2}, "mean_interband_ε2_from_800_to_2500_nm": 34}, "structure": {"cell": {"a": 4.388, "c": 9.908}, "sites": [["La", "2g", 0, 0.5, 0.2524], ["Zn", "1a", 0, 0, 0], ["Zn", "1b", 0.5, 0.5, 0], ["Zn", "2g", 0, 0.5, 0.6266], ["Ge", "1c", 0.5, 0.5, 0.5], ["Si", "1d", 0, 0, 0.5], ["Si", "2g", 0, 0.5, 0.8695]], "relaxed_in": "r²SCAN", "starting_structure": "a calculated one from the Alexandria database"}, "ground_state": {"method": "r²SCAN", "program": "dft", "energy_above_hull_meV_per_atom": 57, "magnetic_order": "none"}, "notes_on_the_results": {"notes": ["The free electrons' plasma energy is 4.67 eV (5.6 across c and 1.8 along c). The plasmon is given for light polarised across c, where the crystal conducts best. With the transitions between bands, the lowest plasmon lies at 14.25 eV, where that polarisation's ε₁ rises through zero and ε₂, with the free electrons' part, is 0.35.", "For light polarised across c, the ε₂ of the transitions between bands is already over 1 at 0.3 eV, the lowest energy that is looked at, so no onset is given. A clear window, in which it stays under 1 just above the plasmon, is looked for only where the plasmon lies under 5 eV.", "At 633 nm, by axis, ε is −2.3 + 25i across c and 6.1 + 34i along c.", "The absorption of a small sphere of it in water has no strong, clear peak between 0.5 and 5 eV, but rises to 69 μm² per μm³ by 5 eV. The sphere's plasmon needs ε₁ near −3.5 and a small ε₂.", "From 0.39 eV to 0.47 eV the crystal is hyperbolic: ε₁ is negative for one polarisation and positive for another, and in both larger in size than ε₂. The loss matters least at 0.42 eV, where ε is −134 + 91i across c and 35 + 34i along c. Its lower end is set by the positive ε₁, and just beyond it ε is 33 + 33i along c. Its upper end is set by the positive ε₁, and just beyond it ε is 36 + 36i along c."]}, "run_times": {"this_property": ["r²SCAN single point with independent-particle optics (10 atoms, 294 k-points, 147-point k-mesh for the optics, 130 bands, k·p interpolation between the k-points): 2.1 min on 4 vCPUs (Intel Xeon)."]}}